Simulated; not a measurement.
{"formula": "CaBi2GaO6", "space_group": "R3", "property": "a calculation that gave no result", "of": {"calculation": "a fit to the energies of spin orders", "settings": {"transition": "Curie"}}, "method": {"name": "a fit to the energies of spin orders, for the crystal as relaxed in r²SCAN", "program": "The DFT code for the ground state"}, "notes": ["The remaining notes are on the crystal's structure and ground state.", "r²SCAN can choose the wrong magnetic order, or give one to a crystal that really has none."], "caution": "The crystal's structure or ground state is in some doubt; see the notes after the results.", "structure": {"cell": {"a": 5.67, "c": 14.802}, "sites": [["Ca", "3a", 0, 0, 0], ["Bi", "3a", 0, 0, 0.2146], ["Bi", "3a", 0, 0, 0.723], ["Ga", "3a", 0, 0, 0.5094], ["O", "9b", 0.0027, 0.4058, 0.7806], ["O", "9b", 0.0064, 0.7324, 0.6047]], "relaxed_in": "r²SCAN", "starting_structure": "a calculated one from the Alexandria database"}, "ground_state": {"method": "r²SCAN", "program": "dft", "energy_above_hull_meV_per_atom": 100, "magnetic_order": "ferromagnetic", "kind_of_order_is_decided_in_this_method": false}, "notes_on_the_results": {"notes": ["The calculation in r²SCAN gave no ordering temperature. The couplings were to be fitted to the energies of collinear orders. 13 runs were made, in cells of up to 20 atoms, of which 8 are left out, for moments that changed their sizes or directions. The k-meshes have 75 to 125 points. That leaves too few to fix the couplings, so there are no values. Spins that turn over or change size with their order don't follow a Heisenberg model.", "The remaining notes are on the crystal's structure and ground state.", "The magnetic order is undecided, since the lowest states are too close to rank with confidence.", "The gap depends on the order: in r²SCAN and on the same k-points, another state, with opposed spins and no net moment, has a gap that is 0.12 eV wider.", "In r²SCAN, a gap as narrow as this crystal's is often half the real one, or less.", "By the formula's charges, its Bi has a partly filled s shell, so in the real crystal those ions may split into two valences, and have no moments. In our tests the lowest forms of BaBiO₃, SrBiO₃ and BiO₂ had two Bi sites and no moments."]}, "run_times": {"this_calculation": ["r²SCAN single point, 2 runs (10 atoms, 5×5×5 k-mesh, spin-polarised): 21 s each on 4 vCPUs (Intel Xeon).", "r²SCAN single point, 11 runs (spin-polarised): from 10 s to 34 s (both of those: 20 atoms, 75 k-points) on 16 vCPUs (Intel Xeon), summing to 3.9 min.", "Together these used 65 vCPU-minutes."]}}